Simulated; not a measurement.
{"formula": "BaPtAuZn2", "space_group": "I4mm", "property": "electric field gradients and quadrupole couplings", "method": {"name": "r²SCAN", "program": "dft", "known_error": "These runs use's own PAW data, which differ from the ground state's."}, "notes": ["The gradients are for atoms at rest. Vzz is the tensor's principal value of largest size. A coupling is the size of eQVzz/h, for the isotope's tabulated quadrupole moment Q (Stone, IAEA, INDC(NDS)-0833, 2021).", "Spin–orbit coupling is left out, which can move the gradients at and beside Pt and Au. In our tests it moved some heavy elements' by next to nothing, and Bi's in Bi₂Se₃ by over half.", "We haven't compared a gradient at Pt with measurement, so the known error doesn't cover it."], "caution": "Some of these results are doubtful; see the notes after them.", "structure": {"cell": {"a": 4.456, "c": 11.04}, "sites": [["Ba", "2a", 0, 0, 0], ["Pt", "2a", 0, 0, 0.3692], ["Au", "2a", 0, 0, 0.6236], ["Zn", "4b", 0, 0.5, 0.257]], "relaxed_in": "r²SCAN", "starting_structure": "a calculated one from the Open Quantum Materials Database"}, "values": {"sites": {"Ba": {"Vzz_1e21_V_per_m2": 3.04, "asymmetry": 0.0, "isotope": "137Ba", "quadrupole_coupling_size_MHz": 17.4, "highest_NQR_line_MHz": 8.68}, "Pt": {"Vzz_1e21_V_per_m2": -11.5, "asymmetry": 0.0}, "Au": {"Vzz_1e21_V_per_m2": -18.9, "asymmetry": 0.0, "Vzz_axis": "along c (towards a neighbouring Pt)", "isotope": "197Au", "quadrupole_coupling_size_MHz": 250, "highest_NQR_line_MHz": 125}, "Zn": {"Vzz_1e21_V_per_m2": -4.24, "asymmetry": 0.06, "isotope": "67Zn", "quadrupole_coupling_size_MHz": 12.5, "highest_NQR_line_MHz": 3.75}}}, "ground_state": {"method": "r²SCAN", "program": "dft", "energy_above_hull_meV_per_atom": 33, "magnetic_order": "none"}, "notes_on_the_results": {"notes": ["By Löwdin's projections in the DFT code, Au's d orbitals hold 9.75 electrons, and dxy + dx²−y² − (dxz + dyz)/2 − dz² is 0.00, with z along the axis of Vzz. These counts move charge from anions to cations, so they compare only between sites with like neighbours, and to about 0.03 electron. A positive imbalance makes Vzz more positive, but uneven p orbitals, which aren't counted, often outweigh it.", "The gradient at Pt is what is left of large parts that cancel.", "The gradient at Au is less sure than the known error says. Those of linear gold(I) were 11 to 38% too small, and those of square-planar gold(III) up to 1.9 mm/s off, most of all where the measured one is near zero.", "At Ba, Pt and Zn, a coarser mesh of k-points may change the gradient by up to a quarter, or by 0.04 × 10²¹ V/m² where it is small."]}, "run_times": {"this_property": ["r²SCAN single point with electric field gradients (5 atoms, 3,888 k-points): 36 s on 4 vCPUs (Intel Xeon).", "r²SCAN single point with electric field gradients on a coarser k-mesh as a check (5 atoms, 1,600 k-points): 37 s on 4 vCPUs (Intel Xeon).", "r²SCAN single point (5 atoms, 864 k-points): 29 s on 4 vCPUs (AMD EPYC).", "Together these used 6.8 vCPU-minutes."]}}